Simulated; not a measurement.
{"formula": "C15H10ClNO2", "space_group": "P-1", "property": "refractive index and optical absorption", "method": {"name": "r²SCAN+rVV10 by independent particles, moved to HSE06's gap, without excitons, local fields, phonons or spin–orbit coupling", "program": "dft", "known_error": "In our tests on three crystals of molecules or rare-gas atoms the refractive index was 6 to 9% too high, partly because their relaxed cells are denser than the measured ones."}, "notes": ["Local fields, which are strong in a molecule or a molecular ion, would lower the index most along its bonds, and can halve the birefringence, though they hardly changed a carbonate's.", "The onsets rest on HSE06's gap, which is too narrow in such crystals, and leave out excitons, which lower a real edge and so take back much of that error, or reverse it. In our two tests, that gap lay 0.3 and 0.4 eV above the measured edge of absorption.", "Coordinates of k are in the reciprocal axes of the conventional cell."], "caution": "The crystal's structure or ground state is in some doubt; see the notes after the results.", "values": {"refractive_index_at_long_wavelengths": 1.85, "electronic_permittivity": 3.42, "refractive_index_at_589_nm": 1.94, "refractive_index_at_589_nm_by_polarisation": {"at 4° from a": 1.72, "at 41° from c": 1.85, "at 34° from b": 2.2}, "birefringence_at_long_wavelengths": 0.395, "birefringence_at_589_nm": 0.484, "abbe_number": null, "onset_of_direct_absorption_at_1_per_μm_eV": 2.57, "onset_above_band_gap_eV": 0.01, "onset_of_direct_absorption_at_10_per_μm_eV": 3.77, "direct_absorption_at_589_nm_per_μm": 0, "efficiency_of_an_ideal_solar_cell_0.5_μm_thick_by_direct_absorption_percent": 10.1}, "structure": {"cell": {"a": 7.033, "b": 7.362, "c": 11.754, "alpha": 80.87, "beta": 85.05, "gamma": 80.78}, "sites": [["C", "2i", 0.0191, 0.1396, 0.112], ["C", "2i", 0.0559, 0.4361, 0.1618], ["C", "2i", 0.1336, 0.2531, 0.1503], ["C", "2i", 0.1332, 0.4948, 0.8654], ["C", "2i", 0.1699, 0.7916, 0.915], ["C", "2i", 0.2197, 0.0671, 0.5541], ["C", "2i", 0.227, 0.8814, 0.604], ["C", "2i", 0.2463, 0.6083, 0.9039], ["C", "2i", 0.2608, 0.1254, 0.4368], ["C", "2i", 0.2799, 0.7442, 0.534], ["C", "2i", 0.3136, 0.9856, 0.3696], ["C", "2i", 0.3243, 0.7968, 0.4173], ["C", "2i", 0.342, 0.1811, 0.1732], ["C", "2i", 0.384, 0.6885, 0.3244], ["C", "2i", 0.4095, 0.8345, 0.2147], ["H", "2i", 0.0779, -0.0033, 0.1029], ["H", "2i", 0.1462, 0.5251, 0.1896], ["H", "2i", 0.1925, 0.3513, 0.8592], ["H", "2i", 0.1923, 0.8462, 0.6954], ["H", "2i", 0.2572, 0.8805, 0.9455], ["H", "2i", 0.2548, 0.2715, 0.4026], ["H", "2i", 0.2873, 0.5987, 0.5699], ["H", "2i", 0.3928, 0.5521, 0.9255], ["H", "2i", 0.4068, 0.2821, 0.2098], ["H", "2i", 0.4236, 0.1542, 0.0927], ["O", "2i", 0.4076, 0.5219, 0.3231], ["O", "2i", 0.4556, 0.8025, 0.1172], ["N", "2i", 0.3645, 0.0051, 0.2508], ["Cl", "2i", 0.1572, 0.237, 0.6432]], "relaxed_in": "r²SCAN+rVV10", "starting_structure": "a measured one from the Crystallography Open Database"}, "ground_state": {"method": "r²SCAN+rVV10", "program": "dft", "energy_above_hull_meV_per_atom": 270, "magnetic_order": "none"}, "notes_on_the_results": {"notes": ["Every transition is moved up by 0.76 eV, which makes the least direct gap 2.56 eV, as in HSE06. That is also its band gap.", "The transition across r²SCAN+rVV10's least direct gap, at the zone-boundary point k = (0, 0.5, 0.5), is weak: its Kane energy 2|p|²/m is 0.06 eV, as a mean over polarisations. The first transition at that point whose mean Kane energy is 1 eV or more lies 1.24 eV higher.", "Some polarisation reaches 1 per μm at 2.56 eV, and at 2.99 eV all of them do, a spread of 0.44 eV. The first polarisation lies at 28° from b and the last at 35° from a, 70° apart.", "Up to 10 eV, the mean ε₂, smoothed by 0.1 eV, has 5 peaks, of which the lowest in energy and the most prominent are 0.55 at 3.0 eV, 3.5 at 3.9 eV, 3.0 at 5.2 eV and 5.6 at 6.0 eV.", "The mean index rises by 0.1431 from 656 to 486 nm, for an Abbe number of 6.6, which doesn't count, since the crystal absorbs at or near those wavelengths.", "Sunlight (AM1.5G) offers 5.5 mA/cm² above the band gap of 2.56 eV, of which a film 500 nm thick on a mirror, with no reflection at its front, absorbs 4.9. With only the radiative loss of a perfect absorber with that gap, a film's efficiency would be 10.1%.", "The remaining notes are on the crystal's structure and ground state.", "Its volume ends 7% smaller than in the measured structure from which it began. The calculation leaves out thermal and zero-point expansion.", "In our tests on crystals of molecules, so narrow a gap in r²SCAN+rVV10 was typically 25 to 40% narrower than HSE06's, which may itself be too narrow."]}, "run_times": {"this_property": ["HSE06 single point with band energies (58 atoms, 18 k-points, bands at 6 k-points): 29 s on 32 vCPUs (AMD EPYC).", "r²SCAN+rVV10 single point with independent-particle optics (58 atoms, 32 k-points, 16-point k-mesh for the optics, 236 bands, k·p interpolation between the k-points): 40 s on 16 vCPUs (AMD EPYC).", "r²SCAN+rVV10 single point with independent-particle optics (58 atoms, 32 k-points, 1 k-point for the optics, 76 empty bands): 27 s on 16 vCPUs (AMD EPYC).", "Together these used 33 vCPU-minutes."]}}